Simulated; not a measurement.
{"formula": "Cs3Bi2Br9", "space_group": "P-3m1", "property": "relaxed structure and ground state", "method": {"name": "r²SCAN+D4", "program": "dft", "in_general": "The crystal is relaxed with density functional theory in a plane-wave PAW code, using r²SCAN+D4, with spin. That is r²SCAN, a meta-GGA functional, with the D4 correction for dispersion forces. DFT starts from a learned potential's guess (PET-MAD or PET-OMat) where that lies near the starting structure, and from the starting structure too where the guess goes far. A few collinear magnetic orders are tried wherever a moment survives, and the relaxation keeps the starting symmetry unless such an order lowers it. All this is at 0 K, for perfectly ordered crystals, without zero-point energy, spin–orbit coupling or a Hubbard U. D4 adds an attraction between pairs of atoms, whose strength goes by their elements, their numbers of neighbours and their estimated charges, and a term for triples. For many elements the pairs' strength can change abruptly with the number of neighbours, which put steps of up to 40 meV per atom in the energies of their measured crystals as we scaled the cells. Such steps turned up with Be, Na, Mg, K, Ca, Cr, Mn, Fe, Co, Ni, Rb, Sr, Tc, Ru, Pd, In, Sn, Cs, Ba, Eu, Re, Os, Tl and Pb, though seldom with some of them. Smaller ones, of up to about 7 meV per atom, also turned up with some of the other elements, most often Mo and W.", "caveats": ["Spin–orbit coupling, which is left out, may narrow this gap. In our tests on 266 insulators with bismuth, pooled over methods from PBE and r²SCAN to hybrids and G₀W₀, it took 0.45 eV off the gap in the median, and up to 1.7."]}, "notes": ["The dispersion term of r²SCAN+D4 can change abruptly with an atom's number of neighbours. As we scaled measured crystals' cells, this put steps of up to 5 meV per atom in the energies of some with Cs. We didn't check this crystal or its elements' references for such a step. One could make its cell and energy wrong."], "values": {"volume_Å3_per_atom": 38.8, "density_g_per_cm3": 4.69, "formation_energy_eV_per_atom": -1.418, "band_gap_eV": 2.83, "least_direct_gap_eV": 2.85, "magnetic_order": "none"}, "structure": {"cell": {"a": 7.97, "c": 9.875}, "sites": [["Cs", "1a", 0, 0, 0], ["Cs", "2d", "1/3", "2/3", 0.3366], ["Bi", "2d", "1/3", "2/3", 0.8086], ["Br", "3e", 0.5, 0, 0], ["Br", "6i", 0.1656, 0.8344, 0.661]], "relaxed_in": "r²SCAN+D4", "starting_structure": "a measured one from the Crystallography Open Database", "before_relaxation": {"space_group": "P-3m1", "cell": {"a": 7.972, "c": 9.867}, "sites": [["Cs", "1a", 0, 0, 0], ["Cs", "2d", "1/3", "2/3", 0.3331], ["Bi", "2d", "1/3", "2/3", 0.8082], ["Br", "3e", 0.5, 0, 0], ["Br", "6i", 0.1676, 0.8324, 0.6606]]}}, "measured": ["Measured at an unlisted temperature: a = 7.972 Å and c = 9.867 Å (Lazarini, Acta Crystallographica B 33, 2961, 1977; COD 2106376). The relaxed volume is the same. In the measured cell, the relaxed fractional coordinates put every atom within 0.04 Å of its measured place."], "notes_on_the_results": {"notes": ["Relaxed Cs₃Bi₂Br₉: space group P-3m1, 14 atoms in the primitive cell, 38.80 Å³ per atom, 4.69 g/cm³", "Neighbours: Cs1 has 12 Br (6 at 3.99 and 6 at 4.05 Å) [CsBr₁₂ cuboctahedron]. Cs2 has 12 Br (3 at 3.95, 6 at 3.99 and 3 at 4.04 Å) [CsBr₁₂ cuboctahedron]. Bi has 6 Br (3 at 2.74 and 3 at 2.98 Å) [BiBr₆ octahedron, angles 84 to 94°]. Br1 has 2 Bi at 2.98 Å (180° apart) and 4 Cs (2 at 3.99 and 2 at 4.04 Å). Br2 has 1 Bi at 2.74 Å and 4 Cs (1 at 3.95, 2 at 3.99 and 1 at 4.05 Å).", "Formation energy: −1.418 eV per atom, from bcc Cs (space group Im-3m), rhombohedral Bi (space group R-3m) and solid Br₂ (space group Cmce).", "Magnetism: no moments survive from a start with parallel spins.", "Band gap (r²SCAN+D4): 2.83 eV, indirect, from a point near k = (0.08, 0.08, 0) to Γ. At their nearest, the two edges' k-points lie 0.13 Å⁻¹ apart. The least direct gap is 2.85 eV, at Γ. Spin–orbit coupling, which is left out, may narrow this gap. In our tests on 266 insulators with bismuth, pooled over methods from PBE and r²SCAN to hybrids and G₀W₀, it took 0.45 eV off the gap in the median, and up to 1.7. Here k is in the reciprocal axes of the conventional cell."]}, "run_times": {"this_calculation": ["r²SCAN+D4 single point (14 atoms, 18 k-points, spin-polarised): 21 s on 4 vCPUs (AMD EPYC).", "r²SCAN+D4 relaxation (14 atoms, 18 k-points, 6 steps): 19 s on 4 vCPUs (AMD EPYC).", "r²SCAN+D4 relaxation (14 atoms, 100 k-points, 2 steps): 13 s on 16 vCPUs (AMD EPYC).", "r²SCAN+D4 single point with band energies (14 atoms, 18 k-points, bands at 45 k-points): 7 s on 16 vCPUs (AMD EPYC).", "r²SCAN+D4 single point with band energies (14 atoms, 18 k-points, bands at 15 k-points): 9 s on 4 vCPUs (AMD EPYC).", "Together these used 8.6 vCPU-minutes."]}}